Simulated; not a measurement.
{"formula": "ZnSc4N3", "space_group": "P6_3/mmc", "property": "relaxed structure and formation energy", "method": {"name": "r²SCAN", "program": "dft", "known_error": "On compounds other than oxides and halides in our tests, it missed measured formation enthalpies by 0.06 eV per atom and volumes by 1.6% on average. Its competing phases and elements may have used any of our builds. Put on one zero, their energies agreed within 0.13 meV per atom in nine of ten, but about one magnetic run in fifty ended in another state."}, "notes": ["A learned potential took the relaxation's first steps, and DFT finished it. No distortion of lower symmetry was looked for, except any that an order of spins or orbitals brings, so the crystal may be unstable against one.", "The hull is built from a list of measured and predicted phases of these elements, in the same method. Most of those were relaxed by a learned potential and then loosely by DFT, which in a few left the potential's cell as it was.", "In our tests the cohesive energies of 22 transition metals missed by 0.4 eV per atom on average, and a compound carries its elements' errors in proportion.", "The states at the Fermi level are averaged over about 0.1 eV.", "A label such as Sc1 counts that element's sites, in the structure's order.", "Our list of phases has no other structure of this formula, so none was compared."], "caution": "Some of these results are doubtful; see the notes after them.", "structure": {"cell": {"a": 3.19, "c": 24.659}, "sites": [["Zn", "2c", "1/3", "2/3", 0.25], ["Sc", "4e", 0, 0, 0.1547], ["Sc", "4f", "1/3", "2/3", 0.0514], ["N", "2a", 0, 0, 0], ["N", "4f", "1/3", "2/3", 0.6071]], "relaxed_in": "r²SCAN", "before_relaxation": {"source": "a calculated one from the Open Quantum Materials Database", "space_group": "P6_3/mmc", "cell": {"a": 3.187, "c": 24.689}, "sites": [["Zn", "2c", "1/3", "2/3", 0.25], ["Sc", "4e", 0, 0, 0.1545], ["Sc", "4f", "1/3", "2/3", 0.0513], ["N", "2a", 0, 0, 0], ["N", "4f", "1/3", "2/3", 0.6074]]}}, "values": {"formation_energy_eV_per_atom": -1.669, "energy_above_hull_meV_per_atom": 68, "cohesive_energy_eV_per_atom": 5.66, "band_gap_eV": 0.0, "states_at_fermi_level_per_eV_per_atom": 0.38, "unenhanced_sommerfeld_coefficient_mJ_per_K2_per_mol_of_atoms": 0.9, "density_g_per_cm3": 4.39, "volume_Å3_per_atom": 13.58, "magnetic_order": "ferromagnetic", "kind_of_order_is_decided_in_this_method": false, "net_moment_μB_per_formula_unit": 0.29, "dimensions_of_bonding": 3, "is_polar": false, "nearest_neighbours_Å": {"Sc–N": 2.18, "Zn–Sc": 2.99}, "neighbours": {"Zn": "6 Sc at 2.99 Å and 6 Zn at 3.19 Å [anticuboctahedron]", "Sc1": "3 N at 2.18 Å, 3 Zn at 2.99 Å and 9 Sc (3 at 3.14 and 6 at 3.19 Å)", "Sc2": "6 N (3 at 2.24 and 3 at 2.30 Å) and 12 Sc (3 at 3.13, 3 at 3.14 and 6 at 3.19 Å) [ScN₆ octahedron]", "N1": "6 Sc at 2.24 Å", "N2": "6 Sc (3 at 2.18 and 3 at 2.30 Å)"}, "lowest_mixture_of_other_formulas": [{"formula": "ScN", "space_group": "Fm-3m", "share_of_atoms": 0.75, "formation_energy_eV_per_atom": -2.18, "structure_is_from": "the Materials Project"}, {"formula": "ScZn", "space_group": "Pm-3m", "share_of_atoms": 0.25, "formation_energy_eV_per_atom": -0.407, "structure_is_from": "the Materials Project"}], "energy_above_that_mixture_meV_per_atom": 68}, "notes_on_the_results": {"notes": ["Its moments are too faint for the states to be ranked, so the kind of order isn't decided.", "Through its 3 N, Sc1 shares edges with 3 Sc, and corners with 9 Sc (Sc–N–Sc 94 to 176°). Through its 6 N, Sc2 shares edges with 12 Sc, and corners with 6 Sc (Sc–N–Sc 176 to 180°). That count leaves out Zn.", "The formation energy is relative to hcp Zn, hcp Sc (ferromagnetic in r²SCAN, unlike the real metal; the moments lower that metal by about 40 meV per Sc atom) and N₂ molecules.", "DFT often gives a metal weak moments that the real one lacks, so this one's may not be real."]}, "run_times": {"relaxation_and_ground_state": ["The learned potential PET-MAD, first guess at the structure, which DFT may not use (16 atoms): 11 s on 4 vCPUs (AMD EPYC).", "r²SCAN single point, 8 runs (16 atoms): from 10 s (242 k-points, light settings) to 49 s (242 k-points, spin-polarised, light settings) on 4 vCPUs (AMD EPYC), summing to 4.0 min.", "r²SCAN single point, 3 runs (spin-polarised): from 9 s (16 atoms, 242 k-points, light settings) to 67 s (32 atoms, 144 k-points, light settings) on 16 vCPUs (AMD EPYC), summing to 93 s.", "r²SCAN relaxation (16 atoms, 288 k-points, spin-polarised, 4 steps): 18 s on 16 vCPUs (AMD EPYC).", "r²SCAN single point (32 atoms, 144 k-points, spin-polarised, light settings): 66 s on 16 vCPUs (AMD EPYC).", "r²SCAN single point with band energies (16 atoms, 512 k-points, bands at 116 k-points, spin-polarised): 25 s on 16 vCPUs (AMD EPYC).", "Together these used 71 vCPU-minutes."]}}